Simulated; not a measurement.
{"formula": "Y6CP2Te3", "space_group": "C2/m", "property": "optical response and colour of a metal", "method": {"name": "r²SCAN", "program": "dft", "known_error": "In our tests on 21 metals, its reflectance near 633 nm missed the measured one by 4 percentage points in the median, but by 19 to 28 in copper, TiN and AuAl₂, and in an earlier test by 38 in VN."}, "notes": ["The spectrum is that of independent particles, without local fields or spin–orbit coupling. The free electrons' damping isn't calculated, but taken as 0.1 eV. The transitions between bands are smeared by 0.1 eV, and their lifetimes, which would smooth peaks and dips, are left out.", "A reflectance is a flat surface's at normal incidence, and the colour is that of its mirror reflection in daylight. They and ε are means over polarisations. The film is free-standing and has that mean ε, and the sunlight is AM1.5G. The sphere is far smaller than the wavelength, and a value for a range is a mean over photon energy.", "The lowest plasmon is taken as the first energy at which ε₁ rises through zero with an ε₂ under 2, or under 5 if that zero is sharp. The strongest peak of energy loss can lie far higher."], "values": {"unscreened_plasma_energy_of_free_electrons_eV": 3.27, "least_unscreened_plasma_energy_over_polarisations_eV": 2.15, "polarisation_of_plasmon_and_onset": "in the direction in which the crystal conducts best", "lowest_plasmon_eV": 1.21, "interband_onset_eV": null, "width_of_clear_window_above_plasmon_eV": 0.0, "reflectance_percent": {"450 nm": 31, "550 nm": 34, "633 nm": 32, "650 nm": 32}, "permittivity_at_633_nm": {"ε1": 11, "ε2": 5.6}, "interband_ε2": {"0.5 eV": 1.6, "0.75 eV": 0.54, "1 eV": 0.59, "1.25 eV": 0.87, "1.5 eV": 0.93, "2 eV": 5.9, "3 eV": 7.7, "5 eV": 9.7}, "colour_CIELAB": {"L*": 64, "a*": -2, "b*": 2, "C*": 3}, "sunlight_absorbed_by_an_opaque_piece_percent": 65, "daylight_through_a_10_nm_film_percent": 45, "width_of_hyperbolic_range_eV": 0.37, "absorption_of_a_small_sphere_in_water_um2_per_um3": {"400 to 700 nm": 9.6, "700 to 1350 nm": 9.7}, "mean_interband_ε2_from_800_to_2500_nm": 0.79}, "structure": {"cell": {"a": 7.015, "b": 12.141, "c": 7.367, "beta": 108.47}, "sites": [["Y", "4i", 0.2411, 0, 0.7938], ["Y", "8j", 0.2217, 0.1547, 0.2012], ["C", "2a", 0, 0, 0], ["P", "4g", 0, 0.3341, 0], ["Te", "2d", 0, 0.5, 0.5], ["Te", "4h", 0, 0.1728, 0.5]], "relaxed_in": "r²SCAN", "starting_structure": "a calculated one from the Alexandria database"}, "ground_state": {"method": "r²SCAN", "program": "dft", "energy_above_hull_meV_per_atom": 11, "magnetic_order": "none"}, "notes_on_the_results": {"notes": ["The free electrons' plasma energy is 3.27 eV (3.7 along b, 3.7 along a and 2.1 perpendicular to the ab plane). The plasmon is given for light polarised in the direction in which the crystal conducts best. With the transitions between bands, the lowest plasmon lies at 1.21 eV, where that polarisation's ε₁ rises through zero and ε₂, with the free electrons' part, is 1.8.", "Up to 8 eV, the mean ε₂ of the transitions between bands has a local peak of 11 at 4.6 eV. For light polarised in the direction in which the crystal conducts best, the ε₂ of the transitions between bands is already over 1 at 0.3 eV, the lowest energy that is looked at, so no onset is given. But it falls under 1 higher up. Counting only energies below 5 eV, it stays there longest from 0.64 eV, and that stretch ends at 1.19 eV. It is over 1 at the plasmon, so no clear window, in which it would stay under 1, opens there.", "At 633 nm, depending on the polarisation, the reflectance runs from 29 to 38%, a contrast of 8 points by the unrounded values.", "Between 0.5 and 5 eV, a small sphere of it in water absorbs with its most prominent peak at 1.05 eV, where its cross-section for each volume is 38 μm² per μm³ and ε is −3.6 + 2.0i for the polarisation that absorbs most. The sphere's plasmon needs ε₁ near −3.5 and a small ε₂.", "From 0.74 eV to 1.11 eV the crystal is hyperbolic: ε₁ is negative for one polarisation and positive for another, and in both larger in size than ε₂. The loss matters least at 0.85 eV, where ε is −11 + 2.8i along a and 4.2 + 0.97i perpendicular to the ab plane. Its lower end is set by the positive ε₁, and just beyond it ε is 1.2 + 1.5i perpendicular to the ab plane. Its upper end is set by the negative ε₁, and just beyond it ε is −1.8 + 1.9i along a."]}, "run_times": {"this_property": ["r²SCAN single point with independent-particle optics (12 atoms, 6×6×6 k-mesh, 179 bands, k·p interpolation between the k-points): 70 s on 16 vCPUs (AMD EPYC)."]}}